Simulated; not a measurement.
{"formula": "Y8GeP3Te3", "space_group": "R-3m", "property": "plasma frequency and Fermi velocity", "method": {"name": "r²SCAN+rVV10", "program": "The DFT code and BoltzTraP2 26.3.1", "known_error": "In our tests on 28 metals, its plasma frequencies missed the measured ones by 13% in the median and were mostly too high, most of all in the magnets Fe and FeSn, at 1.7 and 2.6 times the measured."}, "notes": ["BoltzTraP2 interpolated the bands from 65 irreducible k-points. The sums over the Fermi surface are at 300 K, without spin–orbit coupling. The plasma frequency is Drude's, unscreened. All electrons are taken to have one mean free path λ, which isn't calculated. Correlations that make electrons heavier are left out."], "structure": {"cell": {"a": 8.208, "c": 20.834}, "sites": [["Y", "6c", 0, 0, 0.2631], ["Y", "18h", 0.1635, 0.8365, 0.5935], ["Ge", "3a", 0, 0, 0], ["P", "9e", 0.5, 0, 0], ["Te", "9d", 0.5, 0, 0.5]], "relaxed_in": "r²SCAN+rVV10", "starting_structure": "a calculated one from the Alexandria database"}, "values": {"plasma_frequency_eV": 2.85, "rms_fermi_velocity_1e5_m_per_s": 4.47, "resistivity_times_mean_free_path_1e-16_ohm_m2": 29.4, "lowest_plasma_frequency_eV": 1.99, "highest_plasma_frequency_eV": 3.19, "resistivity_times_mean_free_path_along_best_axis_1e-16_ohm_m2": 23.9, "resistivity_times_mean_free_path_along_worst_axis_1e-16_ohm_m2": 54.6}, "ground_state": {"method": "r²SCAN+rVV10", "program": "dft", "energy_above_hull_meV_per_atom": 69, "magnetic_order": "none"}, "notes_on_the_results": {"notes": ["The plasma frequency is 3.19 eV in the ab plane and 1.99 along c, with a root mean square of 2.85. On their own k-mesh, these sums have 0.42 states per eV and atom at the Fermi level.", "The resistivity times λ is 23.9 × 10⁻¹⁶ Ω m² in the ab plane and 54.6 along c, with a harmonic mean of 29.4."]}, "run_times": {"this_property": ["r²SCAN+rVV10 single point with band energies, 3 runs (15 atoms, 5×5×5 k-mesh): from 9 s (bands at 32 k-points) to 28 s (bands at 320 k-points) on 16 vCPUs (AMD EPYC), summing to 50 s.", "BoltzTraP2, band interpolation and Boltzmann transport, 2 runs (15 atoms, 5 bands): 3 s (32 irreducible k-points) and 3 s (65 irreducible k-points) on 4 vCPUs (AMD EPYC).", "Together these used 14 vCPU-minutes."]}}